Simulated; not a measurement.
{"formula": "ZnFe2O4", "space_group": "Fd-3m", "property": "quasiparticle band gap", "method": {"name": "G₀W₀ from r²SCAN, without phonons or spin–orbit coupling, but for the values that name the coupling", "program": "VASP 6.6.1", "known_error": "In our tests on 16 magnetic insulators of 3d metals, G₀W₀ from r²SCAN missed the measured gap, mostly an optical one, by 0.35 eV on average and by 1.1 at worst, and was usually too narrow."}, "notes": ["The d orbitals of Fe are filled as in the ground state, but neither r²SCAN nor G₀W₀ has a U.", "Whether the gap is direct is judged in the zone of the magnetic cell, which is twice as large as the crystal's primitive cell and folds its bands.", "VASP gives the quasiparticle levels, in the ground state's magnetic order, and our own scripts extrapolate them in k-points and basis and interpolate them between k-points.", "The remaining notes are on the crystal's structure and ground state.", "r²SCAN+U can choose the wrong magnetic order, or give one to a crystal that really has none."], "caution": "Some of these results are doubtful; see the notes after them.", "values": {"band_gap_eV": 2.38, "gap_type": "direct, or nearly so", "least_direct_gap_eV": 2.38, "numerical_error_eV": 0.17, "band_gap_with_spin_orbit_eV": 2.38, "band_gap_in_r²SCAN_eV": 0.92, "quasiparticle_weight_at_valence_top": 0.74, "quasiparticle_weight_at_conduction_bottom": 0.65}, "measured": ["Measured: band gap 1.9 eV (approximate value).", "Measured: optical gap 1.9 eV (spinel, bulk).", "Measured: optical gap 1.91 eV.", "Measured: smallest direct gap 2.3 eV (spinel, optical)."], "structure": {"origin_choice": 2, "cell": {"a": 8.449}, "sites": [["Zn", "8a", 0.125, 0.125, 0.125], ["Fe", "16d", 0.5, 0.5, 0.5], ["O", "32e", 0.26, 0.26, 0.26]], "relaxed_in": "r²SCAN+U (U = 2.5 eV on Fe)", "starting_structure": "a measured one from the Crystallography Open Database"}, "ground_state": {"method": "r²SCAN+U", "program": "our DFT code", "energy_above_hull_meV_per_atom": 0, "band_gap_eV": 1.89, "magnetic_order": "antiferromagnetic"}, "notes_on_the_results": {"notes": ["Other k-points, in another valley or along a flat band, lie so near an edge in energy that whether the gap is direct is too close to tell.", "By their charge within the atoms' spheres, the states at the top are 52% O p and 35% Fe d, and those at the bottom 80% Fe d. In these runs r²SCAN's own gap is 0.92 eV. The electrons' permittivity ε∞, in the RPA on r²SCAN's orbitals, is 6.1 on the finest mesh. The quasiparticles' weights Z are 0.74 at the top and 0.65 at the bottom.", "Convergence: meshes of 2 and 8 k-points, with the screening and the empty bands cut off at 100 eV, put the two edge states 2.47 eV apart. Extrapolating the mesh changes that by −0.01 eV, and extrapolating the basis by −0.08 eV. These steps are numerical, and only their sum is G₀W₀'s gap. The basis's effect was found on a coarse mesh, in the chemical cell with parallel spins, with cutoffs of up to 370 eV, and carried to these states by a fit on their orbitals. The gap's numerical error is about ±0.17 eV, mostly from the basis.", "With spin–orbit coupling and the spins along c, the gap is 2.38 eV. The shifts are those of like states in PBEsol+U, at the edges' k-points and others near them in energy. They are found in a fixed potential, so any reordering of the d orbitals is left out. Self-consistent r²SCAN+U was tried first, but didn't finish, or didn't reach this state or find its like levels."]}, "run_times": {"this_property": ["VASP, G₀W₀@r²SCAN quasiparticle energies with ground states in r²SCAN+U and r²SCAN, 2 runs (100 eV screening cutoff, spin-polarised): 4.0 min (14 atoms, 4 k-points, 416 bands) and 10 min (28 atoms, 2 k-points, 832 bands) on 16 vCPUs (AMD EPYC).", "VASP, G₀W₀@r²SCAN quasiparticle energies with ground states in r²SCAN+U and r²SCAN, 3 runs (spin-polarised): from 15 min (14 atoms, 4 k-points, 1,504 bands, 260 eV screening cutoff) to 53 min (14 atoms, 4 k-points, 2,528 bands, 370 eV screening cutoff) on 32 vCPUs (Intel Xeon), summing to 96 min.", "VASP, r²SCAN+U band energies with and without spin–orbit coupling, including ground states in r²SCAN+U and r²SCAN, with its SCF unconverged (28 atoms, 2 k-points, spin-polarised): 73 min on 16 vCPUs (AMD EPYC).", "VASP, PBEsol+U band energies with and without spin–orbit coupling, including ground states in r²SCAN+U, r²SCAN and PBEsol+U (28 atoms, 2 k-points, spin-polarised): 13 min on 16 vCPUs (Intel Xeon).", "Together these used 78 vCPU-hours."]}}